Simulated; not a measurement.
{"material": "I-4 Ni₃P(101) on C2/m Ti₈Se₃(001)", "family": "joints between two conductors", "design": {"substrate": "Ti8Se3", "film": "Ni3P", "fit": 1}, "method": "One abrupt interface between two stoichiometric slabs in vacuum, at 0 K, with the film strained to the substrate. Indices are on the axes of each space group's standard setting. Each crystal was relaxed beforehand in r²SCAN+rVV10 in VASP. The learned potential PET-MAD ranked its faces and endings, and with D3 chose the arrangement, and but for magnetic metals and some other magnets set the film's thinning and inner displacements and each slab's far face, which DFT holds as they are. r²SCAN+rVV10 in our DFT code (PAW, 480 eV, dipole correction) relaxed up to 6 Å on each side of the interface, and the same atoms of each slab alone, for up to three pairs of endings. The values are those of the pair with the highest work of separation less the cost of its two cuts, which is the potential's less what the bare slabs gain in DFT.", "check_against_measurements": {"summary": "The works were compared with published values for 30 pairs. The 6 pairs of solid elements, whose values rest on estimated surface energies, were 0.27 J/m² off (root mean square), but the 24 of a metal on a carbide, nitride or boride, mostly measured as liquid drops and then raised by 28% (the median by which the solid metals' calculated surface energies exceed their liquids' measured surface tensions), were 1.3 J/m² too high on average, and their differences hardly beat predicting none (1.15 against 1.26 J/m²). The work functions of 41 faces, nearly all of elements, were 0.31 eV off, and 0.11 eV too low on average. Works between other compounds, and the distance, are unchecked. About a fifth of the library was added after this comparison: most of its magnets, ordered alloys and semimetals, every crystal of over 24 atoms, and those with Pr, Nd or a noble gas.", "properties": {"work of separation": {"bar": "missed, with an error in a change of 1.18 J/m², against a bar of 0.45 and 1.44 for predicting no change", "least_change_taken_as_resolved": "1.45 J/m²"}, "contact potential": {"bar": "missed, with an error in a change of 0.41 eV, against a bar of 0.30 and 0.82 for predicting no change", "least_change_taken_as_resolved": "0.45 eV"}}}, "warnings": ["Only those faces of Ti₈Se₃ that have small cells were tried, so it may have one of lower energy.", "Nothing tests whether the two crystals would react, or whether this interface could be grown. Other faces, endings or oxygen contents can give very different values."], "substrate": {"formula": "Ti8Se3", "space_group": "C2/m", "lattice_lengths_A": [25.433, 3.429, 19.602], "face": "(001)", "cells_in_the_ending": 1, "outer_planes_before_relaxing": "Ti, Ti₂Se at 0.6 Å, Se at 1.2 Å, Ti at 1.6 Å", "bare_work_function_eV": 3.74}, "film": {"formula": "Ni3P", "space_group": "I-4", "lattice_lengths_A": [8.844, 8.844, 4.317], "face": "(101)", "cells_in_the_ending": 1, "outer_planes_before_relaxing": "NiP, Ni₃ at 0.7 Å, Ni₂ at 1.2 Å, P at 1.7 Å", "note": "The lattice lengths are the unstrained crystal's, and the bare levels the strained film's.", "bare_work_function_eV": 5.0}, "fit": "2 cells of Ni₃P(101) on 2 of Ti₈Se₃(001), with [1-1-1] along [010], in 87.2 Å² and 184 atoms; the film is strained by +3.8% and −3.5% in the plane and +0.2% along its normal", "values": {"work_of_separation_J_per_m2": 3.54, "shortest_distance_across_A": 2.26, "contact_potential_eV": 1.26}, "standard_errors": {"work_of_separation_J_per_m2": 0.01, "contact_potential_eV": 0.06, "shortest_distance_across_A": 0.04}, "definitions": {"work_of_separation_J_per_m2": "The energy to part the interface into two relaxed slabs, with the film still strained.", "shortest_distance_across_A": "The shortest distance between an atom of the substrate and one of the film.", "contact_potential_eV": "The film's work function less the substrate's, on the bare faces that join.", "standard_errors": "Rough allowances for tied endings, a field in a slab, charge in r²SCAN's bands or a semimetal's gap on the k-mesh. They aren't statistical, and leave out the method's own error."}, "search": ["the learned potential PET-MAD, with D3's dispersion, relaxed 126 placings of 9 pairs of endings, and has a work of separation of 3.77 J/m² for this one", "Ti₈Se₃ ends, before relaxing and in one cell of its face, in Ti, Ti₂Se at 0.6 Å, Se at 1.2 Å, Ti at 1.6 Å", "Ni₃P ends, before relaxing and in one cell of its face, in NiP, Ni₃ at 0.7 Å, Ni₂ at 1.2 Å, P at 1.7 Å"], "other_endings": ["in the same DFT with Ni₃P ending in Ni₃, P at 0.3 Å, NiP at 0.7 Å, Ni₂ at 1.2 Å, which ranks 0.18 J/m² behind: contact potential +1.14 eV and work of separation 3.53 J/m² (its joined cell's furthest atom, of Ni, moved 0.90 Å)", "in the same DFT with Ni₃P ending in Ni₂, P at 0.6 Å, Ni₃ at 1.2 Å, P at 1.4 Å, which ranks 0.36 J/m² behind: contact potential +1.08 eV and work of separation 3.36 J/m² (its joined cell's furthest atom, of P, moved 0.97 Å)", "another pair of endings ties with the first, in this ranking or in the potential's alone, so its values could have come first"], "bonding": "shortest distance across 2.26 Å (Ni–Se, the film's atom first); contacts within 1.17 times their covalent radii and 0.7 Å of both atoms' shortest: Ni–Se 2.3 per nm² at 2.26–2.27 Å, Ni–Ti 27.5 per nm² at 2.38–3.17 Å, P–Ti 8.0 per nm² at 2.41–2.77 Å", "structure": {"cell_A": [[-6.857, 0.0, 0.0], [1.714, -12.716, 0.0], [0.0, 0.0, 40.96]], "symbols": "Ti Se Se Ti Ti Ti Ti Ti Ti Se Se Ti Ti Ti Ti Ti Ti Se Se Ti Ti Se Ti Ti Se Ti Ti Ti Ti Ti Ti Se Se Ti Ti Ti Ti Ti Ti Se Ti Ti Se Ti Ti Se Se Ti Ti Ti Ti Ti Ti Se Se Ti Ti Ti Ti Ti Ti Se Se Ti Ti Se Ti Ti Se Ti Ti Ti Ti Ti Ti Se Se Ti Ti Ti Ti Ti Ti Se Ti Ti Se Ti Ni Ni Ni P P Ni Ni Ni P Ni Ni Ni Ni Ni Ni P Ni Ni Ni P P Ni Ni Ni P Ni Ni Ni Ni Ni Ni P Ni Ni Ni P P Ni Ni Ni P Ni Ni Ni Ni Ni Ni P Ni Ni Ni P P Ni Ni Ni P Ni Ni Ni Ni Ni Ni P Ni Ni Ni P P Ni Ni Ni P Ni Ni Ni Ni Ni Ni P Ni Ni Ni P P Ni Ni Ni P Ni Ni Ni Ni Ni Ni P", "substrate_atoms": 88, "positions_from_the_learned_potential_A": [[-0.0, -3.49, 7.04], [-5.15, -5.37, 6.79], [-0.0, -8.65, 7.05], [0.01, -11.08, 7.66], [-5.15, -1.3, 7.73], [-0.0, -6.45, 8.44], [-5.14, -9.19, 8.88], [-5.15, -4.16, 9.12], [-5.14, -12.4, 9.33], [-0.0, -2.31, 9.36], [-0.0, -8.16, 10.56], [0.0, -10.87, 10.66], [-5.15, -6.32, 10.83], [-5.14, -1.31, 11.05], [-0.0, -4.09, 11.4], [-5.14, -9.19, 12.1], [-5.14, -12.1, 12.48], [0.0, -1.99, 12.86], [-5.14, -5.02, 13.12], [0.0, -7.01, 13.19], [0.0, -10.35, 14.03], [-5.14, -8.44, 14.6], [-5.14, -1.1, 14.63], [-0.0, -3.79, 14.7], [-5.14, -11.9, 15.19], [-5.14, -5.94, 15.6], [0.0, -8.09, 16.52], [-5.14, -3.34, 16.8], [-0.0, -1.09, 17.0], [-0.0, -11.43, 17.08], [0.02, -5.51, 17.67], [-5.14, -9.57, 17.81], [-0.01, -3.08, 18.66], [-5.13, -7.21, 19.0], [-5.17, -1.23, 19.23], [-5.19, -11.66, 19.32], [0.02, -9.4, 19.86], [-5.16, -4.54, 19.89], [0.09, -6.86, 21.34], [-0.1, -0.83, 21.06], [-5.04, -9.37, 22.25], [-0.05, -11.6, 21.74], [-0.06, -4.23, 21.79], [-5.21, -2.37, 22.18], [-3.43, -3.49, 7.04], [-1.72, -5.37, 6.79], [-3.43, -8.65, 7.05], [-3.42, -11.08, 7.66], [-1.72, -1.3, 7.73], [-3.43, -6.45, 8.44], [-1.71, -9.19, 8.88], [-1.72, -4.16, 9.12], [-1.71, -12.4, 9.33], [-3.43, -2.31, 9.36], [-3.43, -8.16, 10.56], [-3.43, -10.87, 10.66], [-1.72, -6.32, 10.83], [-1.72, -1.31, 11.05], [-3.43, -4.09, 11.4], [-1.71, -9.19, 12.1], [-1.71, -12.1, 12.48], [-3.43, -1.99, 12.86], [-1.71, -5.02, 13.12], [-3.43, -7.01, 13.19], [-3.43, -10.35, 14.03], [-1.71, -8.44, 14.6], [-1.71, -1.1, 14.63], [-3.43, -3.79, 14.7], [-1.71, -11.9, 15.19], [-1.71, -5.94, 15.6], [-3.43, -8.09, 16.52], [-1.71, -3.34, 16.8], [-3.43, -1.09, 17.0], [-3.43, -11.43, 17.08], [-3.41, -5.54, 17.7], [-1.7, -9.58, 17.82], [-3.44, -3.08, 18.66], [-1.64, -7.22, 18.99], [-1.74, -1.24, 19.2], [-1.69, -11.66, 19.34], [-3.42, -9.39, 19.79], [-1.69, -4.56, 19.88], [-3.3, -6.83, 21.2], [-3.41, -0.84, 21.08], [-1.71, -9.13, 22.19], [-3.47, -11.66, 21.53], [-3.4, -4.19, 21.7], [-1.76, -2.32, 22.42], [-2.74, -6.49, 34.17], [-5.61, -4.94, 34.01], [-6.37, -0.96, 33.67], [-0.63, -6.05, 33.88], [-5.5, -2.88, 33.52], [-3.42, -3.78, 33.33], [-0.78, -3.85, 33.21], [-1.93, -1.61, 32.94], [-4.14, -5.82, 32.7], [-4.27, -1.58, 32.26], [-2.02, -5.64, 32.03], [0.43, -6.07, 31.74], [0.04, -2.22, 31.59], [-5.11, -4.02, 31.51], [-2.56, -3.29, 31.13], [-0.57, -4.23, 30.99], [-2.22, -1.05, 30.46], [-4.06, -6.1, 30.49], [-4.81, -2.09, 29.9], [-0.01, -0.91, 29.9], [-3.99, -4.05, 29.57], [-1.94, -5.04, 29.47], [-6.09, -5.1, 29.38], [-0.52, -2.88, 29.19], [-2.71, -7.0, 28.79], [-2.78, -2.69, 28.4], [-0.58, -6.86, 28.15], [-5.77, -0.84, 27.97], [-5.34, -3.41, 27.81], [-3.64, -5.24, 27.67], [-1.15, -4.49, 27.23], [-6.01, -5.4, 27.1], [-0.69, -2.23, 26.64], [-3.38, -0.91, 26.56], [-3.21, -3.34, 26.11], [-5.32, -2.06, 26.16], [-2.56, -5.34, 25.61], [-0.56, -6.28, 25.6], [-4.74, -6.3, 25.48], [-5.77, -4.01, 25.4], [-1.97, -1.85, 24.86], [-1.26, -3.94, 24.56], [0.19, -1.77, 24.36], [-4.12, -2.09, 24.3], [-3.73, -4.82, 23.84], [-1.71, -6.67, 23.35], [0.45, -5.47, 23.58], [-4.77, -6.77, 23.09], [-3.59, -0.13, 34.17], [-4.75, -11.3, 34.01], [-5.51, -7.32, 33.67], [0.23, -12.41, 33.88], [-4.65, -9.24, 33.52], [-2.57, -10.14, 33.33], [0.08, -10.2, 33.21], [-1.07, -7.96, 32.94], [-3.28, -12.18, 32.7], [-3.41, -7.94, 32.26], [-1.16, -12.0, 32.03], [1.29, -12.43, 31.74], [0.89, -8.58, 31.59], [-4.25, -10.38, 31.51], [-1.7, -9.64, 31.13], [0.29, -10.59, 30.99], [-1.36, -7.41, 30.46], [-3.21, -12.45, 30.49], [-3.95, -8.45, 29.9], [0.84, -7.27, 29.9], [-3.14, -10.41, 29.57], [-1.08, -11.4, 29.47], [-5.23, -11.46, 29.38], [0.34, -9.24, 29.19], [-3.56, -0.64, 28.79], [-1.94, -9.06, 28.36], [-1.41, -0.48, 28.16], [-4.97, -7.23, 27.93], [-4.5, -9.73, 27.77], [-2.73, -11.53, 27.68], [-0.26, -10.81, 27.23], [-5.12, -11.72, 27.15], [0.04, -8.58, 26.54], [-2.67, -7.32, 26.56], [-2.49, -9.66, 26.0], [-4.63, -8.41, 26.05], [-1.59, -11.57, 25.65], [0.46, -12.57, 25.58], [-3.73, -12.54, 25.65], [-5.08, -10.34, 25.37], [-1.33, -8.29, 24.76], [-0.47, -10.33, 24.14], [0.75, -8.12, 24.16], [-3.53, -8.3, 24.1], [-2.96, -10.79, 23.82], [-2.92, -0.01, 23.76], [1.52, -11.76, 23.51], [-5.23, -0.29, 23.54]], "relaxed_positions_A": [[-0.0, -3.49, 7.04], [-5.15, -5.37, 6.79], [-0.0, -8.65, 7.05], [0.01, -11.08, 7.66], [-5.15, -1.3, 7.73], [-0.0, -6.45, 8.44], [-5.14, -9.19, 8.88], [-5.15, -4.16, 9.12], [-5.14, -12.4, 9.33], [-0.0, -2.31, 9.36], [-0.0, -8.16, 10.56], [0.0, -10.87, 10.66], [-5.15, -6.32, 10.83], [-5.14, -1.31, 11.05], [-0.0, -4.09, 11.4], [-5.14, -9.19, 12.1], [-5.14, -12.1, 12.48], [0.0, -1.99, 12.86], [-5.14, -5.02, 13.12], [0.0, -7.01, 13.19], [0.0, -10.35, 14.03], [-5.14, -8.44, 14.6], [-5.14, -1.1, 14.63], [0.0, -3.79, 14.7], [-5.14, -11.9, 15.19], [-5.14, -5.94, 15.6], [0.0, -8.09, 16.52], [-5.14, -3.34, 16.8], [0.0, -1.09, 17.0], [0.0, -11.46, 17.1], [0.01, -5.55, 17.66], [-5.14, -9.59, 17.8], [-0.01, -3.1, 18.69], [-5.11, -7.2, 19.05], [-5.17, -1.23, 19.24], [-5.17, -11.67, 19.35], [0.02, -9.39, 19.86], [-5.17, -4.57, 19.91], [0.1, -6.9, 21.36], [-0.11, -0.86, 21.08], [-5.06, -9.39, 22.24], [-0.03, -11.64, 21.77], [-0.06, -4.24, 21.85], [-5.22, -2.37, 22.23], [-3.43, -3.49, 7.04], [-1.72, -5.37, 6.79], [-3.43, -8.65, 7.05], [-3.42, -11.08, 7.66], [-1.72, -1.3, 7.73], [-3.43, -6.45, 8.44], [-1.71, -9.19, 8.88], [-1.72, -4.16, 9.12], [-1.71, -12.4, 9.33], [-3.43, -2.31, 9.36], [-3.43, -8.16, 10.56], [-3.43, -10.87, 10.66], [-1.72, -6.32, 10.83], [-1.72, -1.31, 11.05], [-3.43, -4.09, 11.4], [-1.71, -9.19, 12.1], [-1.71, -12.1, 12.48], [-3.43, -1.99, 12.86], [-1.71, -5.02, 13.12], [-3.43, -7.01, 13.19], [-3.43, -10.35, 14.03], [-1.71, -8.44, 14.6], [-1.71, -1.1, 14.63], [-3.43, -3.79, 14.7], [-1.71, -11.9, 15.19], [-1.71, -5.94, 15.6], [-3.43, -8.09, 16.52], [-1.71, -3.34, 16.8], [-3.43, -1.09, 17.0], [-3.43, -11.46, 17.1], [-3.41, -5.56, 17.69], [-1.71, -9.6, 17.81], [-3.44, -3.09, 18.69], [-1.65, -7.2, 19.03], [-1.73, -1.24, 19.23], [-1.7, -11.68, 19.36], [-3.42, -9.39, 19.83], [-1.7, -4.59, 19.92], [-3.28, -6.85, 21.22], [-3.41, -0.85, 21.1], [-1.7, -9.15, 22.21], [-3.46, -11.68, 21.59], [-3.42, -4.17, 21.74], [-1.78, -2.31, 22.45], [-2.75, -6.49, 34.25], [-5.62, -4.95, 34.09], [-6.38, -0.96, 33.75], [-0.64, -6.06, 33.96], [-5.52, -2.89, 33.6], [-3.44, -3.79, 33.41], [-0.79, -3.85, 33.29], [-1.94, -1.61, 33.02], [-4.15, -5.83, 32.78], [-4.28, -1.58, 32.34], [-2.03, -5.65, 32.11], [0.42, -6.08, 31.82], [0.03, -2.23, 31.67], [-5.12, -4.02, 31.59], [-2.57, -3.29, 31.21], [-0.58, -4.24, 31.07], [-2.23, -1.06, 30.55], [-4.07, -6.1, 30.57], [-4.82, -2.09, 29.98], [-0.02, -0.91, 29.98], [-4.0, -4.06, 29.65], [-1.95, -5.04, 29.56], [-6.1, -5.11, 29.46], [-0.53, -2.89, 29.27], [-2.72, -7.01, 28.87], [-2.79, -2.7, 28.46], [-0.58, -6.88, 28.22], [-5.75, -0.85, 28.05], [-5.38, -3.42, 27.89], [-3.65, -5.23, 27.74], [-1.15, -4.5, 27.3], [-6.01, -5.42, 27.16], [-0.69, -2.24, 26.71], [-3.38, -0.9, 26.63], [-3.23, -3.33, 26.16], [-5.32, -2.07, 26.23], [-2.59, -5.34, 25.69], [-0.58, -6.29, 25.64], [-4.74, -6.34, 25.54], [-5.76, -4.04, 25.46], [-1.98, -1.87, 24.91], [-1.26, -3.96, 24.64], [0.2, -1.81, 24.43], [-4.12, -2.1, 24.34], [-3.73, -4.86, 23.89], [-1.65, -6.74, 23.34], [0.47, -5.52, 23.63], [-4.74, -6.81, 23.13], [-3.6, -0.13, 34.25], [-4.76, -11.31, 34.09], [-5.53, -7.32, 33.75], [0.22, -12.42, 33.96], [-4.66, -9.25, 33.6], [-2.58, -10.15, 33.41], [0.07, -10.21, 33.29], [-1.08, -7.97, 33.02], [-3.29, -12.18, 32.78], [-3.42, -7.94, 32.34], [-1.17, -12.0, 32.11], [1.28, -12.44, 31.82], [0.88, -8.59, 31.67], [-4.26, -10.38, 31.59], [-1.72, -9.65, 31.21], [0.28, -10.59, 31.07], [-1.37, -7.42, 30.55], [-3.22, -12.46, 30.57], [-3.96, -8.45, 29.98], [0.83, -7.27, 29.98], [-3.15, -10.42, 29.65], [-1.1, -11.4, 29.56], [-5.24, -11.47, 29.46], [0.33, -9.25, 29.27], [-3.57, -0.65, 28.87], [-1.95, -9.06, 28.42], [-1.41, -0.51, 28.24], [-4.96, -7.25, 28.0], [-4.51, -9.75, 27.84], [-2.73, -11.53, 27.74], [-0.26, -10.83, 27.31], [-5.13, -11.75, 27.22], [0.05, -8.58, 26.6], [-2.66, -7.32, 26.64], [-2.5, -9.67, 26.05], [-4.61, -8.43, 26.11], [-1.58, -11.59, 25.71], [0.46, -12.59, 25.62], [-3.74, -12.55, 25.71], [-5.14, -10.35, 25.46], [-1.32, -8.31, 24.83], [-0.48, -10.37, 24.15], [0.75, -8.14, 24.21], [-3.51, -8.34, 24.14], [-2.94, -10.84, 23.86], [-2.92, -0.02, 23.8], [1.54, -11.69, 23.54], [-5.26, -0.31, 23.6]], "largest_force_eV_per_A": 0.032}, "run_times": ["structure search with the learned potential PET-MAD and D3 (184 atoms): 1,121 s on 16 vCPUs (AMD EPYC).", "r²SCAN+rVV10 relaxation of a slab in our DFT code, 7 runs (88 to 184 atoms): 108 to 1,416 s each on 16 vCPUs (AMD EPYC, Intel Xeon).", "r²SCAN+rVV10 single point of a slab in our DFT code, 3 runs (184 atoms): 378 to 510 s each on 60 vCPUs (AMD EPYC, Intel Xeon).", "r²SCAN+rVV10 single point of a slab in our DFT code, 4 runs (88 to 96 atoms): 133 to 325 s each on 16 vCPUs (AMD EPYC, Intel Xeon)."]}